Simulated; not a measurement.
{"formula": "GdMg2MnH8", "space_group": "P-3m1", "property": "relaxed structure and formation energy", "method": {"name": "r²SCAN", "program": "dft", "known_error": "On compounds other than oxides and halides in our tests, it missed measured formation enthalpies by 0.06 eV per atom and volumes by 1.6% on average. Its competing phases and elements may have used any of our builds. Put on one zero, their energies agreed within 0.13 meV per atom in nine of ten, but about one magnetic run in fifty ended in another state."}, "notes": ["A learned potential took the relaxation's first steps, and DFT finished it. No distortion of lower symmetry was looked for, except any that an order of spins or orbitals brings, so the crystal may be unstable against one.", "The hull is built from a list of measured and predicted phases of these elements, in the same method. Most of those were relaxed by a learned potential and then loosely by DFT, which in a few left the potential's cell as it was.", "In our tests the cohesive energies of 22 transition metals missed by 0.4 eV per atom on average, and a compound carries its elements' errors in proportion.", "The formation energy leaves out zero-point energy, which matters with so much hydrogen.", "A label such as H1 counts that element's sites, in the structure's order.", "Our list of phases has no other structure of this formula, so none was compared.", "r²SCAN can choose the wrong magnetic order, or give one to a crystal that really has none."], "caution": "Some of these results are doubtful; see the notes after them.", "values": {"formation_energy_eV_per_atom": -0.394, "energy_above_hull_meV_per_atom": 8, "cohesive_energy_eV_per_atom": 2.84, "band_gap_eV": 0.94, "gap_is_direct": false, "least_direct_gap_eV": 1.34, "density_g_per_cm3": 4.33, "volume_Å3_per_atom": 8.59, "magnetic_order": "ferromagnetic", "kind_of_order_is_decided_in_this_method": false, "net_moment_μB_per_formula_unit": 7.0, "dimensions_of_bonding": 3, "is_polar": false, "nearest_neighbours_Å": {"Mn–H": 1.61, "Mg–H": 1.97, "Gd–H": 2.36}, "neighbours": {"Gd": "12 H (6 at 2.36 and 6 at 2.60 Å) [GdH₁₂ icosahedron]", "Mg": "10 H (1 at 1.97, 3 at 2.13 and 6 at 2.26 Å)", "Mn": "6 H at 1.61 Å [MnH₆ octahedron, angles 87 to 93°]", "H1": "1 Mg at 1.97 Å and 3 Gd at 2.60 Å", "H2": "1 Mn at 1.61 Å, 3 Mg (1 at 2.13 and 2 at 2.26 Å) and 1 Gd at 2.36 Å"}, "shortest_distances_of_other_pairs_Å": {"Mg–Mn": 2.68, "Mg–Mg": 2.95, "Gd–Mn": 2.96, "Gd–Mg": 3.43}, "lowest_mixture_of_other_formulas": [{"formula": "Mg3MnH7", "space_group": "P6_3/mmc", "share_of_atoms": 0.611, "formation_energy_eV_per_atom": -0.282, "structure_is_from": "the Materials Project"}, {"formula": "GdH3", "space_group": "P-3c1", "share_of_atoms": 0.296, "formation_energy_eV_per_atom": -0.674, "structure_is_from": "the Materials Project"}, {"formula": "GdMn2H6", "space_group": "F-43m", "share_of_atoms": 0.083, "formation_energy_eV_per_atom": -0.354, "structure_is_from": "our own calculations"}, {"formula": "Mn", "share_of_atoms": 0.009}], "energy_above_that_mixture_meV_per_atom": 8}, "structure": {"cell": {"a": 4.484, "c": 5.92}, "sites": [["Gd", "1a", 0, 0, 0], ["Mg", "2d", "1/3", "2/3", 0.381], ["Mn", "1b", 0, 0, 0.5], ["H", "2d", "1/3", "2/3", 0.0474], ["H", "6i", 0.1648, 0.8352, 0.6653]], "relaxed_in": "r²SCAN", "before_relaxation": {"source": "a calculated one from the Alexandria database", "space_group": "P-3m1", "cell": {"a": 4.478, "c": 5.926}, "sites": [["Gd", "1a", 0, 0, 0], ["Mg", "2d", "1/3", "2/3", 0.3771], ["Mn", "1b", 0, 0, 0.5], ["H", "2d", "1/3", "2/3", 0.042], ["H", "6i", 0.1659, 0.8341, 0.6667]]}}, "notes_on_the_results": {"notes": ["Through its 12 H, Gd shares faces with 6 Mg and 2 Mn, edges with 6 Gd, and corners with 6 Mg. Through its 10 H, Mg shares faces with 3 Gd, 3 Mg and 3 Mn, and corners with 3 Gd and 6 Mg. Through its 6 H, Mn shares faces with 2 Gd and 6 Mg.", "The formation energy is relative to ferromagnetic hcp Gd, hcp Mg, antiferromagnetic δ-Mn (lower in r²SCAN than its usual form) and H₂ molecules.", "The magnetic order is undecided, since the lowest states are too close to rank with confidence.", "The gap depends on the order: in r²SCAN and on the same k-points, another state, with opposed spins and no net moment, has a gap that is 0.27 eV wider.", "The band gap is indirect, from L to A. Both edges of the gap belong to the majority spin. The least direct gap within one spin lies at A.", "At its size, the gap in r²SCAN is typically 20 to 40% too narrow, by our tests, and can be under half the real one."]}, "run_times": {"relaxation_and_ground_state": ["The learned potential PET-OMat, first guess at the structure, which DFT may not use (12 atoms): 10 s on 4 vCPUs (AMD EPYC).", "r²SCAN single point, 8 runs (spin-polarised): from 6 s (12 atoms, 72 k-points, light settings) to 16 s (12 atoms, 576 k-points) on 4 vCPUs, summing to 83 s.", "r²SCAN single point, 3 runs (spin-polarised): from 14 s (24 atoms, 288 k-points) to 39 s (48 atoms, 144 k-points) on 16 vCPUs (AMD EPYC), summing to 76 s.", "r²SCAN relaxation (12 atoms, 240 k-points, spin-polarised, 5 steps): 7 s on 16 vCPUs (AMD EPYC).", "r²SCAN single point with band energies, 2 runs (12 atoms, 576 k-points, spin-polarised): 7 s (bands at 8 k-points) and 9 s (bands at 132 k-points) on 16 vCPUs (AMD EPYC).", "Together these used 33 vCPU-minutes."]}}